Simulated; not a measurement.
{"formula": "La2MgAu3Zn4", "space_group": "P-4m2", "property": "electric field gradients and quadrupole couplings", "method": {"name": "r²SCAN", "program": "dft", "known_error": "These runs use's own PAW data, which differ from the ground state's."}, "notes": ["The gradients are for atoms at rest. Vzz is the tensor's principal value of largest size. A coupling is the size of eQVzz/h, for the isotope's tabulated quadrupole moment Q (Stone, IAEA, INDC(NDS)-0833, 2021). A site's number counts its element's sites in the structure's order.", "Spin–orbit coupling is left out, which can move the gradients at and beside Au. In our tests it moved some heavy elements' by next to nothing, and Bi's in Bi₂Se₃ by over half.", "At La, Mg, Zn1, Zn2 and Zn3, a coarser mesh of k-points may change the gradient by up to a quarter, or by 0.04 × 10²¹ V/m² where it is small."], "caution": "Some of these results are doubtful; see the notes after them.", "values": {"sites": {"La": {"Vzz_1e21_V_per_m2": 7.23, "asymmetry": 0.34, "isotope": "139La", "quadrupole_coupling_size_MHz": 36.0, "highest_NQR_line_MHz": 7.62}, "Mg": {"Vzz_1e21_V_per_m2": -1.03, "asymmetry": 0.0, "isotope": "25Mg", "quadrupole_coupling_size_MHz": 4.95, "highest_NQR_line_MHz": 1.49}, "Au1": {"Vzz_1e21_V_per_m2": -17.3, "asymmetry": 0.0, "Vzz_axis": "along c", "isotope": "197Au", "quadrupole_coupling_size_MHz": 229, "highest_NQR_line_MHz": 115}, "Au2": {"Vzz_1e21_V_per_m2": -10.0, "asymmetry": 0.09, "Vzz_axis": "along c (towards a neighbouring Zn)", "isotope": "197Au", "quadrupole_coupling_size_MHz": 133, "highest_NQR_line_MHz": 66.4}, "Zn1": {"Vzz_1e21_V_per_m2": -2.67, "asymmetry": 0.0, "isotope": "67Zn", "quadrupole_coupling_size_MHz": 7.86, "highest_NQR_line_MHz": 2.36}, "Zn2": {"Vzz_1e21_V_per_m2": -2.97, "asymmetry": 0.0, "isotope": "67Zn", "quadrupole_coupling_size_MHz": 8.77, "highest_NQR_line_MHz": 2.63}, "Zn3": {"Vzz_1e21_V_per_m2": -2.7, "asymmetry": 0.9, "isotope": "67Zn", "quadrupole_coupling_size_MHz": 7.97, "highest_NQR_line_MHz": 2.14}}}, "structure": {"cell": {"a": 4.221, "c": 11.734}, "sites": [["La", "2g", 0, 0.5, 0.2598], ["Mg", "1a", 0, 0, 0], ["Au", "1b", 0.5, 0.5, 0], ["Au", "2g", 0, 0.5, 0.6354], ["Zn", "1c", 0.5, 0.5, 0.5], ["Zn", "1d", 0, 0, 0.5], ["Zn", "2g", 0, 0.5, 0.8575]], "relaxed_in": "r²SCAN", "starting_structure": "a calculated one from the Alexandria database"}, "ground_state": {"method": "r²SCAN", "program": "dft", "energy_above_hull_meV_per_atom": 45, "magnetic_order": "none"}, "notes_on_the_results": {"notes": ["By Löwdin's projections in the DFT code, Au1's d orbitals hold 9.76 electrons, and dxy + dx²−y² − (dxz + dyz)/2 − dz² is +0.02, with z along the axis of Vzz; Au2's d orbitals hold 9.67 electrons, and dxy + dx²−y² − (dxz + dyz)/2 − dz² is −0.02, with z along the axis of Vzz. These counts move charge from anions to cations, so they compare only between sites with like neighbours, and to about 0.03 electron. A positive imbalance makes Vzz more positive, but uneven p orbitals, which aren't counted, often outweigh it.", "The gradient at Au1 and Au2 is less sure than the known error says. Those of linear gold(I) were 11 to 38% too small, and those of square-planar gold(III) up to 1.9 mm/s off, most of all where the measured one is near zero.", "Where the asymmetry is near 1, Vzz's sign and axis say little."]}, "run_times": {"this_property": ["r²SCAN single point with electric field gradients (10 atoms, 1,960 k-points): 3.2 min on 4 vCPUs (Intel Xeon).", "r²SCAN single point with electric field gradients on a coarser k-mesh as a check (10 atoms, 968 k-points): 39 s on 4 vCPUs (Intel Xeon).", "r²SCAN single point (10 atoms, 432 k-points): 53 s on 4 vCPUs (AMD EPYC).", "Together these used 19 vCPU-minutes."]}}